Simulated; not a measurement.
{"material": "amorphous SiO₂/largely crystalline HfO₂ with an oxide layer of 50% P and 50% Zr", "family": "dipole layers between amorphous silica and largely crystalline hafnia", "design": {"dopant": "Zr", "codopant": "P", "share": 50}, "added_cations_1e14_per_cm2": {"P": 3.63, "Zr": 3.63}, "method": "Learned potentials made this structure. NEP89 quenched the two films, and PET-MAD relaxed them, and then, with every mass set to 25 u, melted the middle of the stack at 5000 K, held it at 3200 K for 4.5 ps, cooled it to 1400 K in 9 ps and then to 100 K, and relaxed it. r²SCAN at 500 eV (PAW, Γ point, dipole correction) then relaxed it for up to 12 steps, towards 0.12 eV/Å. Atoms tagged 0 stayed where the potentials put them, and those tagged 2 moved as one body. The undoped stacks' and crystalline oxides' values were calculated beforehand in the DFT code, with the same PAW files. A threshold shift is the vacuum step of a blank, which is the same stack with a layer of HfO₂, less this stack's. In trials with P alone, no chain of bonds joined the silica to the hafnia in 3 of 16 cells. The shift of such a cell is that of two separate faces with the oxide between them, and not of a bonded gate stack.", "check_against_measurements": "This method missed its check: for six elements, differences between mean shifts were 0.32 V off, where 0.25 was allowed and predicting no change gives 0.44. That supports a large change's direction, and not its size. The other quantities are unchecked. No measured shift was compared for P. No measured shift was compared for Zr.", "limits": "There is no silicon channel, gate metal or fixed charge, and the layer was put at the interface by hand. The potentials have no explicit long-range electrostatics. PET-MAD's energies favour large dipoles more than r²SCAN's do, so it probably exaggerates differences between layers. The slab's free faces can set its gap. The melt's height is fixed by an assumed volume for each oxide, which the added thickness mostly repeats.", "note": "This is one small glass. Its step scatters from glass to glass by 0.6 to 1.2 V, depending on the layer, so only the mean of many is a prediction. A state's shares are as the DFT code divides it among the atoms, and another division would give other shares.", "zero_of_the_shifts": "The blank only adds HfO₂ to HfO₂, which should shift nothing, yet its vacuum step lies 0.26 ± 0.05 V from that of the stack with no layer, for an unknown cause. So the zero of these shifts is unsure by about that much, and those from the blank were mostly more negative than the measured ones.", "threshold_shift_of_all_cells_V": {"mean": -0.347, "standard_error": 0.082, "cells": 127, "mean_from_the_stack_with_no_layer": -0.082}, "r2SCAN": {"vacuum_step_hafnia_less_silica_eV": -1.098, "slab_gap_eV": 4.462, "highest_filled_state_shares": {"Si": 0.0, "O": 0.96, "Hf": 0.04, "Zr": 0.0, "P": 0.0}, "lowest_empty_state_shares": {"Si": 0.0, "O": 0.34, "Hf": 0.32, "Zr": 0.33, "P": 0.01}, "threshold_shift_V": 0.137, "largest_force_left_eV_per_angstrom": 0.089, "dopants": {"P": {"effective_coordination_number": 3.97, "oxygen_bond_angstrom": 1.541, "share_of_its_oxygens_on_Si": 0.0, "share_of_its_oxygens_on_Hf": 0.75}, "Zr": {"effective_coordination_number": 4.58, "oxygen_bond_angstrom": 2.043, "share_of_its_oxygens_on_Si": 0.05, "share_of_its_oxygens_on_Hf": 0.68}}, "Si_O_Si_bridges": 47, "oxygens_on_one_Si": 2, "O_O_bonds": 0}, "structure_from_the_learned_potentials": {"cell_angstrom": [10.5, 10.5, 30.0], "elements": "Si O Si O O Si Si O Si O O O O Si O Si O O O O Si O Si O O Si Si Si O O O O Si O O Si O O O Si O O O Si O Si O O O O O O O Si Si O O O O O O O Si Si Si O Si O O Si O O Hf Hf Hf Hf Hf O O O Hf Hf O Hf Hf O O O O O O Hf O O O O O O Hf Hf O Hf O O O O O O Hf O O O Hf O Hf O Hf Hf O O O O O Hf O Hf O O O O O Hf Hf O Hf Hf O O O O O O O O O O O O Zr O Zr O P O O O O O Zr P O P O O P O O O O Zr", "tags": "11110010100100000000010111100001010100101010001010110011000111111111001122212222211122112112121211111212111212122212112122121212122112212111212211111111111111111111111111", "positions_angstrom": [[7.063, 4.755, 9.181], [2.363, 9.719, 16.444], [1.214, 0.961, 12.71], [1.162, 9.816, 12.565], [0.617, 8.298, 5.835], [5.634, 7.336, 8.516], [5.45, 4.106, 11.628], [6.863, 6.361, 8.966], [10.262, 9.179, 12.012], [8.092, 10.269, 7.912], [0.619, 5.64, 5.971], [4.99, 7.969, 9.828], [3.835, 1.949, 5.345], [0.667, 4.243, 6.801], [4.625, 6.351, 7.69], [8.202, 0.136, 6.317], [4.425, 3.103, 7.587], [7.179, 9.641, 5.505], [0.771, 4.534, 8.4], [8.822, 2.155, 8.546], [4.677, 1.736, 8.425], [5.755, 4.166, 10.004], [8.435, 2.931, 7.179], [2.391, 8.6, 9.684], [6.814, 4.727, 12.316], [2.928, 5.954, 11.588], [3.159, 0.898, 10.769], [1.352, 7.004, 6.431], [7.817, 1.752, 6.194], [5.42, 7.312, 5.344], [9.778, 3.491, 6.479], [10.398, 9.252, 10.38], [3.579, 0.453, 5.988], [8.975, 3.519, 15.855], [2.006, 3.444, 6.368], [3.714, 8.539, 10.618], [9.753, 10.49, 5.837], [1.272, 7.04, 8.065], [3.419, 7.49, 11.81], [5.799, 8.831, 5.91], [4.027, 10.057, 11.071], [2.869, 7.014, 5.883], [2.681, 1.483, 12.214], [7.788, 0.97, 8.96], [6.238, 1.427, 8.749], [0.658, 9.84, 6.333], [8.303, 4.431, 10.193], [2.009, 0.063, 5.778], [0.058, 6.248, 10.312], [0.725, 9.852, 7.942], [8.134, 0.659, 10.482], [9.088, 10.215, 12.555], [3.978, 0.544, 7.566], [3.627, 3.347, 6.191], [0.027, 6.171, 11.937], [1.819, 0.566, 9.926], [5.976, 8.555, 7.503], [4.214, 4.76, 5.592], [7.401, 4.099, 7.702], [1.536, 5.78, 12.427], [10.05, 7.643, 12.479], [3.982, 1.931, 9.872], [8.267, 4.179, 11.811], [1.178, 5.884, 9.203], [9.005, 1.172, 11.747], [4.123, 4.96, 12.007], [1.179, 9.658, 9.459], [9.483, 5.042, 12.452], [4.566, 9.791, 5.427], [4.319, 6.324, 6.087], [8.328, 2.585, 12.196], [2.572, 5.683, 10.014], [6.775, 4.51, 23.125], [9.363, 2.756, 24.223], [4.112, 9.759, 24.216], [0.661, 0.256, 15.883], [9.365, 9.756, 24.221], [8.216, 1.01, 24.649], [5.366, 6.257, 22.64], [2.645, 6.259, 22.836], [1.529, 4.51, 23.127], [4.986, 2.822, 20.644], [5.63, 9.973, 18.708], [0.353, 2.956, 20.395], [9.362, 6.255, 24.222], [5.406, 4.512, 24.599], [9.239, 10.473, 16.253], [1.423, 4.5, 21.045], [0.156, 8.012, 24.589], [10.057, 6.615, 16.817], [0.814, 1.051, 20.974], [1.529, 8.01, 23.119], [3.436, 7.779, 17.679], [8.215, 4.51, 24.651], [4.869, 8.454, 15.411], [0.156, 4.505, 24.597], [6.415, 0.98, 20.915], [0.23, 8.942, 18.277], [1.337, 7.856, 17.181], [4.221, 9.569, 17.083], [3.655, 1.148, 17.829], [6.778, 8.004, 23.121], [3.869, 1.045, 20.378], [2.642, 2.762, 22.839], [5.618, 6.4, 18.601], [0.354, 8.618, 15.518], [4.31, 4.554, 20.001], [0.118, 2.752, 22.641], [5.079, 9.556, 20.603], [7.896, 6.255, 22.829], [0.054, 4.141, 18.744], [5.363, 2.768, 22.64], [6.779, 1.009, 23.121], [2.642, 9.76, 22.828], [0.254, 9.734, 20.21], [5.405, 1.011, 24.588], [5.634, 4.446, 18.082], [3.624, 6.475, 19.27], [8.216, 8.002, 24.649], [8.918, 10.414, 19.702], [7.891, 2.761, 22.834], [2.966, 8.013, 24.646], [3.898, 8.015, 20.42], [4.113, 2.761, 24.226], [1.628, 6.422, 18.849], [1.526, 1.009, 23.122], [5.704, 0.116, 15.903], [2.965, 1.008, 24.647], [9.296, 4.601, 20.958], [0.114, 9.76, 22.636], [5.406, 8.01, 24.592], [7.392, 7.262, 19.279], [10.296, 4.658, 16.892], [2.965, 4.513, 24.656], [4.114, 6.26, 24.225], [0.325, 6.218, 20.457], [5.365, 9.755, 22.633], [5.588, 10.15, 13.539], [6.638, 8.279, 20.836], [7.711, 8.336, 17.739], [0.121, 6.255, 22.642], [3.854, 2.32, 15.107], [0.156, 1.004, 24.595], [7.888, 9.757, 22.839], [2.164, 2.466, 19.281], [1.474, 4.464, 15.99], [7.306, 8.797, 14.837], [1.096, 8.023, 21.001], [8.906, 8.585, 16.173], [0.081, 1.587, 11.708], [7.363, 0.876, 19.047], [6.809, 4.12, 20.968], [7.614, 2.848, 16.08], [7.697, 1.847, 17.222], [6.607, 3.982, 16.404], [5.286, 2.647, 12.314], [8.579, 2.623, 19.829], [7.787, 4.945, 18.903], [5.307, 1.667, 14.024], [5.92, 9.435, 14.868], [0.959, 1.299, 14.24], [8.121, 4.069, 20.141], [2.111, 10.288, 19.221], [7.106, 2.221, 14.775], [2.855, 1.105, 19.156], [3.825, 4.457, 17.432], [5.93, 2.633, 18.928], [1.087, 1.846, 16.943], [9.205, 7.146, 19.955], [2.68, 3.002, 16.574]]}, "structure_after_r2SCAN": {"cell_angstrom": [10.5, 10.5, 30.0], "elements": "Si O Si O O Si Si O Si O O O O Si O Si O O O O Si O Si O O Si Si Si O O O O Si O O Si O O O Si O O O Si O Si O O O O O O O Si Si O O O O O O O Si Si Si O Si O O Si O O Hf Hf Hf Hf Hf O O O Hf Hf O Hf Hf O O O O O O Hf O O O O O O Hf Hf O Hf O O O O O O Hf O O O Hf O Hf O Hf Hf O O O O O Hf O Hf O O O O O Hf Hf O Hf Hf O O O O O O O O O O O O Zr O Zr O P O O O O O Zr P O P O O P O O O O Zr", "tags": "11110010100100000000010111100001010100101010001010110011000111111111001122212222211122112112121211111212111212122212112122121212122112212111212211111111111111111111111111", "positions_angstrom": [[7.064, 4.757, 9.18], [2.035, 10.455, 16.669], [1.156, 1.091, 12.689], [1.133, 9.942, 12.643], [0.617, 8.298, 5.835], [5.634, 7.336, 8.516], [5.444, 4.198, 11.62], [6.863, 6.361, 8.966], [10.278, 9.25, 12.048], [8.092, 10.269, 7.912], [0.619, 5.64, 5.971], [4.99, 7.978, 9.831], [3.835, 1.949, 5.345], [0.667, 4.243, 6.801], [4.625, 6.351, 7.69], [8.202, 0.136, 6.317], [4.425, 3.103, 7.587], [7.179, 9.641, 5.505], [0.771, 4.534, 8.4], [8.822, 2.155, 8.546], [4.677, 1.736, 8.425], [5.747, 4.193, 9.999], [8.435, 2.931, 7.179], [2.416, 8.648, 9.638], [6.817, 4.802, 12.292], [2.908, 6.019, 11.581], [3.16, 0.94, 10.788], [1.352, 7.004, 6.431], [7.817, 1.752, 6.194], [5.42, 7.312, 5.344], [9.778, 3.491, 6.479], [10.437, 9.302, 10.416], [3.579, 0.453, 5.988], [8.606, 4.266, 16.066], [2.006, 3.444, 6.368], [3.715, 8.585, 10.602], [9.753, 10.49, 5.837], [1.272, 7.04, 8.065], [3.36, 7.564, 11.801], [5.799, 8.831, 5.91], [4.02, 10.094, 11.086], [2.869, 7.014, 5.883], [2.641, 1.569, 12.203], [7.788, 0.97, 8.96], [6.238, 1.427, 8.749], [0.658, 9.84, 6.333], [8.299, 4.417, 10.192], [2.009, 0.063, 5.778], [0.05, 6.275, 10.309], [0.725, 9.852, 7.942], [8.097, 0.687, 10.492], [9.073, 10.266, 12.565], [3.978, 0.544, 7.566], [3.627, 3.347, 6.191], [0.025, 6.219, 11.936], [1.831, 0.606, 9.926], [5.976, 8.555, 7.503], [4.214, 4.76, 5.592], [7.401, 4.099, 7.702], [1.528, 5.801, 12.427], [10.103, 7.7, 12.491], [3.996, 1.949, 9.876], [8.259, 4.213, 11.816], [1.166, 5.89, 9.201], [8.967, 1.214, 11.747], [4.145, 5.087, 11.996], [1.193, 9.7, 9.459], [9.467, 5.097, 12.441], [4.566, 9.791, 5.427], [4.319, 6.324, 6.087], [8.301, 2.623, 12.243], [2.56, 5.713, 10.015], [6.31, 5.415, 23.394], [8.897, 3.662, 24.493], [3.647, 10.664, 24.485], [0.349, 0.906, 15.933], [8.899, 10.661, 24.49], [7.75, 1.915, 24.918], [4.901, 7.162, 22.91], [2.179, 7.164, 23.105], [1.063, 5.415, 23.397], [4.574, 3.699, 20.89], [5.226, 10.843, 18.984], [-0.072, 3.833, 20.616], [8.896, 7.16, 24.492], [4.941, 5.417, 24.869], [8.915, 11.196, 16.325], [0.962, 5.387, 21.301], [-0.31, 8.917, 24.859], [9.7, 7.368, 17.132], [0.381, 1.928, 21.219], [1.063, 8.915, 23.389], [3.058, 8.639, 18.078], [7.749, 5.415, 24.921], [4.548, 9.059, 15.837], [-0.31, 5.41, 24.866], [5.959, 1.874, 21.188], [-0.187, 9.76, 18.495], [0.994, 8.643, 17.49], [3.867, 10.359, 17.368], [3.249, 1.978, 18.033], [6.312, 8.91, 23.39], [3.423, 1.96, 20.576], [2.176, 3.667, 23.109], [5.153, 7.248, 18.913], [0.04, 9.289, 15.775], [3.85, 5.391, 20.209], [-0.348, 3.657, 22.911], [4.649, 10.475, 20.889], [7.431, 7.16, 23.099], [-0.382, 4.886, 18.917], [4.897, 3.673, 22.909], [6.313, 1.914, 23.391], [2.176, 10.665, 23.097], [-0.168, 10.618, 20.435], [4.939, 1.916, 24.858], [5.199, 5.306, 18.288], [3.221, 7.386, 19.691], [7.75, 8.907, 24.918], [8.5, 11.309, 19.927], [7.426, 3.666, 23.104], [2.5, 8.918, 24.916], [3.451, 8.941, 20.815], [3.647, 3.666, 24.495], [1.244, 7.271, 19.19], [1.061, 1.914, 23.391], [5.398, 0.757, 16.116], [2.5, 1.913, 24.916], [8.873, 5.498, 21.188], [-0.351, 10.666, 22.905], [4.941, 8.915, 24.862], [6.944, 8.113, 19.584], [9.947, 5.414, 17.075], [2.499, 5.418, 24.926], [3.648, 7.165, 24.495], [-0.128, 7.133, 20.753], [4.899, 10.66, 22.902], [5.246, 10.579, 13.818], [6.186, 9.177, 21.112], [7.301, 9.152, 18.04], [-0.344, 7.16, 22.912], [3.535, 2.928, 15.131], [-0.31, 1.91, 24.865], [7.423, 10.662, 23.108], [1.661, 3.286, 19.418], [1.124, 5.22, 16.166], [6.979, 9.343, 15.184], [0.658, 8.931, 21.269], [8.593, 9.308, 16.519], [0.036, 1.631, 11.619], [6.938, 1.772, 19.302], [6.374, 5.028, 21.232], [7.229, 3.638, 16.309], [7.301, 2.613, 17.442], [6.279, 4.797, 16.678], [5.215, 2.78, 12.357], [8.118, 3.513, 20.098], [7.357, 5.851, 19.171], [5.042, 2.138, 14.212], [5.594, 9.972, 15.189], [0.803, 1.598, 14.154], [7.684, 4.967, 20.395], [1.699, 11.14, 19.448], [6.697, 3.002, 15.015], [2.418, 1.972, 19.34], [3.489, 5.08, 17.512], [5.535, 3.525, 19.178], [0.779, 2.556, 16.898], [8.762, 8.077, 20.264], [2.359, 3.706, 16.573]]}, "run_times": ["melt and quench of 2 cells with the learned potential PET-MAD, 64 runs (170 atoms): 2,089 to 5,265 s each on 4 vCPUs (AMD EPYC, Intel Xeon).", "r²SCAN relaxation, 128 runs (170 atoms): 126 to 1,198 s each on 16 vCPUs (AMD EPYC, Intel Xeon).", "HSE06 single point, 4 runs (170 atoms): 763 to 935 s each on 16 vCPUs (Intel Xeon)."]}